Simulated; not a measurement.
{"formula": "AgNiCo4S8", "space_group": "F-43m", "property": "magnetic moments under pressure", "method": {"name": "r²SCAN, from cells of slightly less and more volume with the shape and atoms relaxed, at 0 K", "program": "dft", "known_error": "In our tests of r²SCAN on three strongly magnetic metals, the net moment's fall with pressure was within 12% of the measured one in two of them, but three times too small in YFe₂, and in 29 crystals whose d ln m/d ln V was 1 or more, another meta-GGA found no magnetic order in half, and typically differed by a factor of two in the rest."}, "notes": ["The remaining notes are on the crystal's structure and ground state.", "Without a U, r²SCAN can turn an insulating sulfide or selenide with moments into a metal, as r²SCAN did GaV₄S₈ in our tests, though most such metals had no gap in HSE06 either.", "r²SCAN can give a metal moments that are too large, or that the real one lacks, and can choose the wrong order."], "values": {"log_moment_slope_with_log_volume": 4.53, "hydrostatic_bulk_modulus_GPa": 106}, "structure": {"cell": {"a": 9.554}, "sites": [["Ag", "4a", 0, 0, 0], ["Ni", "4c", 0.25, 0.25, 0.25], ["Co", "16e", 0.6261, 0.6261, 0.6261], ["S", "16e", 0.3856, 0.3856, 0.3856], ["S", "16e", 0.8567, 0.8567, 0.8567]], "relaxed_in": "r²SCAN", "starting_structure": "a calculated one, made by putting other elements into a structure from the Materials Project or the Crystallography Open Database and relaxing it with the learned potential PET-OMat"}, "ground_state": {"method": "r²SCAN", "program": "dft", "energy_above_hull_meV_per_atom": 29, "magnetic_order": "antiferromagnetic"}, "notes_on_the_results": {"notes": ["With 2% less and more volume (steps of 0.02 in ln V), and the shape and atoms relaxed, in the same magnetic order, the pressure changes by +2.21 and −2.05 GPa, which is a bulk modulus of 106 GPa.", "The integral of the spin density's size, which is 0.12 μB per atom, changes by −9.84% when squeezed and by +8.26% when stretched, so d ln m/d ln V is 4.53."]}, "run_times": {"this_property": ["r²SCAN relaxation in a fixed cell, 5 runs (28 atoms, 242 k-points, spin-polarised): from 84 s (2 steps) to 2.2 min (4 steps) on 16 vCPUs (AMD EPYC), summing to 8.9 min."]}}